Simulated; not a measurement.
{"formula": "CaMg3Au2", "space_group": "Pmc2_1", "property": "relaxed structure and formation energy", "method": {"name": "r²SCAN", "program": "our DFT code", "known_error": "On alloys and other crystals with few anions or none in our tests, it missed measured formation enthalpies by 0.05 eV per atom and volumes by 1.5% on average. Its competing phases and elements may have used any of our builds. Put on one zero, their energies agreed within 0.13 meV per atom in nine of ten, but about one magnetic run in fifty ended in another state."}, "notes": ["A learned potential took the relaxation's first steps, and DFT finished it. No distortion of lower symmetry was looked for, except any that an order of spins or orbitals brings, so the crystal may be unstable against one.", "The values with spin–orbit coupling rest on a further run, with no atom moved. All the others leave it out. In our tests on six compounds, our DFT code and VASP differed by 0.01 eV per atom on average in the coupling's effect on the formation energy.", "The hull is built from a list of measured and predicted phases of these elements, in the same method. Most of those were relaxed by a learned potential and then loosely by DFT, which in a few left the potential's cell as it was.", "In our tests the cohesive energies of 22 transition metals missed by 0.4 eV per atom on average, and a compound carries its elements' errors in proportion.", "The states at the Fermi level are averaged over about 0.1 eV.", "A label such as Mg1 counts that element's sites, in the structure's order.", "The formation energy is relative to fcc Ca, hcp Mg and fcc Au.", "Our list of phases has no other structure of this formula, so none was compared."], "structure": {"cell": {"a": 4.223, "b": 8.509, "c": 7.217}, "sites": [["Ca", "2a", 0, 0.0841, 0], ["Mg", "2a", 0, 0.3206, 0.3899], ["Mg", "2b", 0.5, 0.1974, 0.6721], ["Mg", "2b", 0.5, 0.4239, 0.0625], ["Au", "2a", 0, 0.3834, 0.7651], ["Au", "2b", 0.5, 0.1273, 0.2951]], "relaxed_in": "r²SCAN", "before_relaxation": {"source": "a calculated one from the Alexandria database", "space_group": "Pmc2_1", "cell": {"a": 4.282, "b": 8.547, "c": 7.264}, "sites": [["Ca", "2a", 0, 0.0833, 0], ["Mg", "2a", 0, 0.3193, 0.3906], ["Mg", "2b", 0.5, 0.1963, 0.6739], ["Mg", "2b", 0.5, 0.4206, 0.0629], ["Au", "2a", 0, 0.3842, 0.7657], ["Au", "2b", 0.5, 0.1268, 0.2958]]}}, "values": {"formation_energy_eV_per_atom": -0.583, "energy_above_hull_meV_per_atom": 16, "cohesive_energy_eV_per_atom": 2.93, "band_gap_eV": 0.0, "states_at_fermi_level_per_eV_per_atom": 0.4, "unenhanced_sommerfeld_coefficient_mJ_per_K2_per_mol_of_atoms": 0.95, "density_g_per_cm3": 6.49, "volume_Å3_per_atom": 21.62, "magnetic_order": "none", "formation_energy_with_spin_orbit_eV_per_atom": -0.598, "band_gap_with_spin_orbit_eV": 0.0, "states_at_fermi_level_with_spin_orbit_per_eV_per_atom": 0.4, "dimensions_of_bonding": 3, "is_polar": true, "nearest_neighbours_Å": {"Mg–Au": 2.68, "Ca–Au": 3.02}, "neighbours": {"Ca": "5 Au (2 at 3.02, 1 at 3.06 and 2 at 3.14 Å) and 8 Mg at 3.31 to 3.61 Å", "Mg1": "4 Au (1 at 2.68 and 3 at 2.76 Å), 6 Mg (2 at 3.12, 2 at 3.28 and 2 at 3.29 Å) and 2 Ca at 3.46 and 3.53 Å [distorted cuboctahedron]", "Mg2": "4 Au (2 at 2.72, 1 at 2.79 and 1 at 2.90 Å), 4 Mg (2 at 3.12, 1 at 3.32 and 1 at 3.41 Å) and 4 Ca (2 at 3.31 and 2 at 3.43 Å) [distorted cuboctahedron]", "Mg3": "5 Au (3 at 3.03 and 2 at 3.05 Å), 6 Mg at 3.28 to 3.41 Å and 2 Ca at 3.61 Å", "Au1": "8 Mg at 2.68 to 3.05 Å and 1 Ca at 3.06 Å", "Au2": "5 Mg at 2.76 to 3.03 Å and 4 Ca (2 at 3.02 and 2 at 3.14 Å)"}, "shortest_distances_of_other_pairs_Å": {"Ca–Ca": 3.88}, "lowest_mixture_of_other_formulas": [{"formula": "Ca2Mg12Au7", "space_group": "P-6", "share_of_atoms": 0.7, "formation_energy_eV_per_atom": -0.562, "structure_is_from": "Alexandria"}, {"formula": "CaMgAu", "space_group": "Pnma", "share_of_atoms": 0.3, "formation_energy_eV_per_atom": -0.685, "structure_is_from": "OQMD"}], "energy_above_that_mixture_meV_per_atom": 16}, "notes_on_the_results": {"notes": ["The relaxed crystal is itself among the listed phases, one from Alexandria.", "No lower state came from starting with parallel spins."]}, "run_times": {"relaxation_and_ground_state": ["The learned potential PET-MAD, first guess at the structure, which DFT may not use (12 atoms): 16 s on 4 vCPUs (AMD EPYC).", "Our DFT code, r²SCAN single point, 5 runs (12 atoms): from 19 s (144 k-points, light settings) to 40 s (320 k-points) on 4 vCPUs (AMD EPYC), summing to 2.6 min.", "Our DFT code, r²SCAN relaxation, 2 runs (12 atoms): 25 s (144 k-points, 4 steps) and 27 s (320 k-points, 5 steps) on 16 vCPUs.", "Our DFT code, r²SCAN single point with band energies (12 atoms, 168 k-points, bands at 186 k-points): 17 s on 16 vCPUs (AMD EPYC).", "Our DFT code, r²SCAN single point with density of states (12 atoms, 72 k-points, 576-point k-mesh for the density of states): 19 s on 16 vCPUs (AMD EPYC).", "Our DFT code, r²SCAN+SOC single point with density of states (12 atoms, 72 k-points, 576-point k-mesh for the density of states): 51 s on 16 vCPUs (AMD EPYC).", "Together these used 48 vCPU-minutes."]}}